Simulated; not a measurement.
{"material": "amorphous Zr₀.₉Si₀.₁O₂ on GaN", "family": "amorphous insulators on GaN and silicon carbide", "design": {"channel": "GaN", "host": "Zr", "guest": "Si", "share": 0.1, "nitrogen": 0}, "what": "one periodic stack of amorphous Zr₀.₉Si₀.₁O₂ and GaN(0001), with two interfaces", "formula": "Ga120Zr32H18N120O81Si4", "method": "Quenched from the melt with the learned potential PET-MAD, and partly relaxed in r²SCAN with the channel's inner planes held. The barriers use this stack's line-up, HSE06 edges for the channel, and dielectric-dependent PBE0 edges for the vibrating glass. The channel is two mirrored halves, whose backs are capped with hydrogen and face each other across a gap.", "check_against_measurements": {"summary": "Barriers for holes were compared with 18 photoemission values from three groups, mostly of simple oxides on GaN. A change of insulator within one group's values was 0.63 eV off, against 1.03 eV for predicting no change, but among the metal oxides alone it was hardly better than predicting no change. Barriers for electrons failed the same check (1.6 eV off, no better than no change), and oxynitrides, the interface's own dipole and the other properties are unchecked.", "properties": {"barrier for holes": {"bar": "missed, with an error in a change of 0.63 eV, where 0.5 was allowed and predicting no change gives 1.03", "least_change_taken_as_resolved": "0.65 eV"}}, "failed": {"barrier for electrons": "an error in a change of 1.63 eV, against a bar of 0.50 and 1.60 for predicting no change"}}, "known_limit": "Against 12 measured cases on GaN and SiC, ten of this method's conduction edges were within about 0.8 eV, as often high as low. MgO's was about 3 eV too low, and that of an oxide of Al and Ti 1.5 eV too high. So a change in the barrier for electrons between insulators was no better than predicting none.", "caveats": ["By our own rule, a cell is partly crystallised if its cations' strongest Bragg peak is over half a perfect crystal's. Glassy ones have 0.15 to 0.4 of it, and some lie between.", "The hybrid's gaps of these glasses can miss those of real films by about 2 eV either way. Silica's is 9.9 eV against a measured 8.9 (Afanas'ev and Stesmans, 2000), and MgO's barriers on GaN are 2.3 eV for holes and 0.1 for electrons, against a measured 1.2 and 2.8 (Supardan and colleagues, 2019)."], "against_photoemission": "This very pair wasn't compared. In the check's ZrO₂ on GaN, the insulator's conduction edge over the channel's valence edge is 0.32 eV below one group's measured value, and the barrier for holes is 0.75 eV above one group's measured value. This design may miss by another amount.", "quench_ps": 13.8, "partly_crystallised": false, "strongest_bragg_peak_of_the_cations": 0.246, "barriers_ev": {"electrons": 1.47, "holes": 1.075}, "r2scan_gap_at_one_k_point_ev": 2.183, "largest_force_left_ev_angstrom": 0.315, "structure_from_learned_potential": {"lattice_angstrom": [[9.567, 5.524, 0.0], [-9.567, 5.524, 0.0], [0.0, 0.0, 45.406]], "sites_fractional": [["Ga", 0.005, 0.5032, 0.6192], ["Ga", 0.1663, 0.8349, 0.6193], ["Ga", 0.0033, 0.0049, 0.6194], ["Ga", 0.1688, 0.3369, 0.6179], ["Ga", 0.3365, 0.6706, 0.6186], ["Ga", 0.3338, 0.1664, 0.6162], ["Ga", 0.4988, 0.5, 0.6183], ["Ga", 0.6687, 0.8367, 0.6106], ["Ga", 0.5017, 0.0065, 0.6182], ["Ga", 0.6702, 0.3399, 0.6196], ["Ga", 0.8354, 0.6693, 0.6155], ["Ga", 0.833, 0.1734, 0.6209], ["N", 0.1696, 0.6696, 0.6045], ["N", 0.3324, 0.9983, 0.6036], ["N", 0.1657, 0.1693, 0.6036], ["N", 0.3361, 0.5045, 0.6038], ["N", 0.5015, 0.8369, 0.6036], ["N", 0.5039, 0.3368, 0.6038], ["N", 0.6648, 0.6671, 0.6032], ["N", 0.8352, 0.0066, 0.6052], ["N", 0.6683, 0.1728, 0.6045], ["N", 0.8385, 0.5031, 0.604], ["N", 0.0011, 0.8381, 0.6034], ["N", 0.001, 0.3346, 0.6045], ["Ga", 0.1664, 0.6669, 0.5614], ["Ga", 0.3327, 0.9991, 0.5608], ["Ga", 0.1664, 0.1672, 0.5608], ["Ga", 0.3336, 0.5005, 0.5609], ["Ga", 0.4981, 0.8335, 0.5601], ["Ga", 0.5012, 0.3338, 0.5609], ["Ga", 0.6659, 0.6649, 0.5597], ["Ga", 0.8361, 0.0035, 0.5607], ["Ga", 0.6672, 0.168, 0.5615], ["Ga", 0.8342, 0.4993, 0.5609], ["Ga", 0.0011, 0.8347, 0.5608], ["Ga", 0.0002, 0.3336, 0.5614], ["N", 0.0, 0.5, 0.5466], ["N", 0.1667, 0.8333, 0.5466], ["N", 0.0, 0.0, 0.5466], ["N", 0.1667, 0.3333, 0.5466], ["N", 0.3333, 0.6667, 0.5466], ["N", 0.3333, 0.1667, 0.5466], ["N", 0.5, 0.5, 0.5466], ["N", 0.6667, 0.8333, 0.5466], ["N", 0.5, 0.0, 0.5466], ["N", 0.6667, 0.3333, 0.5466], ["N", 0.8333, 0.6667, 0.5466], ["N", 0.8333, 0.1667, 0.5466], ["Ga", 0.0, 0.5, 0.5035], ["Ga", 0.1667, 0.8333, 0.5035], ["Ga", 0.0, 0.0, 0.5035], ["Ga", 0.1667, 0.3333, 0.5035], ["Ga", 0.3333, 0.6667, 0.5035], ["Ga", 0.3333, 0.1667, 0.5035], ["Ga", 0.5, 0.5, 0.5035], ["Ga", 0.6667, 0.8333, 0.5035], ["Ga", 0.5, 0.0, 0.5035], ["Ga", 0.6667, 0.3333, 0.5035], ["Ga", 0.8333, 0.6667, 0.5035], ["Ga", 0.8333, 0.1667, 0.5035], ["N", 0.1667, 0.6667, 0.4894], ["N", 0.3333, 1.0, 0.4894], ["N", 0.1667, 0.1667, 0.4894], ["N", 0.3333, 0.5, 0.4894], ["N", 0.5, 0.8333, 0.4894], ["N", 0.5, 0.3333, 0.4894], ["N", 0.6667, 0.6667, 0.4894], ["N", 0.8333, 1.0, 0.4894], ["N", 0.6667, 0.1667, 0.4894], ["N", 0.8333, 0.5, 0.4894], ["N", 0.0, 0.8333, 0.4894], ["N", 1.0, 0.3333, 0.4894], ["Ga", 0.1667, 0.6667, 0.4463], ["Ga", 0.3333, 1.0, 0.4463], ["Ga", 0.1667, 0.1667, 0.4463], ["Ga", 0.3333, 0.5, 0.4463], ["Ga", 0.5, 0.8333, 0.4463], ["Ga", 0.5, 0.3333, 0.4463], ["Ga", 0.6667, 0.6667, 0.4463], ["Ga", 0.8333, 1.0, 0.4463], ["Ga", 0.6667, 0.1667, 0.4463], ["Ga", 0.8333, 0.5, 0.4463], ["Ga", 0.0, 0.8333, 0.4463], ["Ga", 1.0, 0.3333, 0.4463], ["N", 0.0, 0.5, 0.4322], ["N", 0.1667, 0.8333, 0.4322], ["N", 0.0, 0.0, 0.4322], ["N", 0.1667, 0.3333, 0.4322], ["N", 0.3333, 0.6667, 0.4322], ["N", 0.3333, 0.1667, 0.4322], ["N", 0.5, 0.5, 0.4322], ["N", 0.6667, 0.8333, 0.4322], ["N", 0.5, 0.0, 0.4322], ["N", 0.6667, 0.3333, 0.4322], ["N", 0.8333, 0.6667, 0.4322], ["N", 0.8333, 0.1667, 0.4322], ["Ga", 0.0, 0.5, 0.3891], ["Ga", 0.1667, 0.8333, 0.3891], ["Ga", 0.0, 0.0, 0.3891], ["Ga", 0.1667, 0.3333, 0.3891], ["Ga", 0.3333, 0.6667, 0.3891], ["Ga", 0.3333, 0.1667, 0.3891], ["Ga", 0.5, 0.5, 0.3891], ["Ga", 0.6667, 0.8333, 0.3891], ["Ga", 0.5, 0.0, 0.3891], ["Ga", 0.6667, 0.3333, 0.3891], ["Ga", 0.8333, 0.6667, 0.3891], ["Ga", 0.8333, 0.1667, 0.3891], ["N", 0.1667, 0.6667, 0.375], ["N", 0.3333, 1.0, 0.375], ["N", 0.1667, 0.1667, 0.375], ["N", 0.3333, 0.5, 0.375], ["N", 0.5, 0.8333, 0.375], ["N", 0.5, 0.3333, 0.375], ["N", 0.6667, 0.6667, 0.375], ["N", 0.8333, 1.0, 0.375], ["N", 0.6667, 0.1667, 0.375], ["N", 0.8333, 0.5, 0.375], ["N", 0.0, 0.8333, 0.375], ["N", 1.0, 0.3333, 0.375], ["H", 0.3333, 1.0, 0.3526], ["H", 0.1667, 0.1667, 0.3526], ["H", 0.3333, 0.5, 0.3526], ["H", 0.5, 0.8333, 0.3526], ["H", 0.6667, 0.6667, 0.3526], ["H", 0.6667, 0.1667, 0.3526], ["H", 0.8333, 0.5, 0.3526], ["H", 0.0, 0.8333, 0.3526], ["H", 1.0, 0.3333, 0.3526], ["Ga", 0.0073, 0.5019, 0.9995], ["Ga", 0.1697, 0.8338, 0.0003], ["Ga", 0.0015, 0.0004, 0.9989], ["Ga", 0.1702, 0.3325, 0.9991], ["Ga", 0.3407, 0.6679, 0.999], ["Ga", 0.3348, 0.1643, 0.0002], ["Ga", 0.5068, 0.5014, 0.9983], ["Ga", 0.6728, 0.8323, 0.9994], ["Ga", 0.5043, 0.0003, 0.0026], ["Ga", 0.6717, 0.3348, 0.0028], ["Ga", 0.8389, 0.6645, 1.0], ["Ga", 0.8319, 0.1649, 0.0048], ["N", 0.1736, 0.6682, 0.0139], ["N", 0.3357, 0.9993, 0.0147], ["N", 0.1688, 0.1657, 0.014], ["N", 0.3383, 0.4988, 0.013], ["N", 0.5073, 0.8343, 0.0141], ["N", 0.5016, 0.3332, 0.0137], ["N", 0.6708, 0.6655, 0.0139], ["N", 0.8363, 0.9985, 0.0149], ["N", 0.6665, 0.1677, 0.0171], ["N", 0.8404, 0.4995, 0.0147], ["N", 0.0031, 0.835, 0.0137], ["N", 0.0037, 0.3336, 0.0139], ["Ga", 0.168, 0.667, 0.0568], ["Ga", 0.3333, 0.0, 0.0574], ["Ga", 0.1666, 0.1664, 0.0568], ["Ga", 0.3343, 0.4998, 0.0563], ["Ga", 0.5012, 0.833, 0.0571], ["Ga", 0.4996, 0.3336, 0.0569], ["Ga", 0.667, 0.6663, 0.0567], ["Ga", 0.8337, 0.9986, 0.0575], ["Ga", 0.6661, 0.1668, 0.0589], ["Ga", 0.8349, 0.5004, 0.0574], ["Ga", 0.0005, 0.834, 0.0567], ["Ga", 0.0016, 0.3344, 0.0572], ["N", 0.0, 0.5, 0.0713], ["N", 0.1667, 0.8333, 0.0713], ["N", 0.0, 0.0, 0.0713], ["N", 0.1667, 0.3333, 0.0713], ["N", 0.3333, 0.6667, 0.0713], ["N", 0.3333, 0.1667, 0.0713], ["N", 0.5, 0.5, 0.0713], ["N", 0.6667, 0.8333, 0.0713], ["N", 0.5, 0.0, 0.0713], ["N", 0.6667, 0.3333, 0.0713], ["N", 0.8333, 0.6667, 0.0713], ["N", 0.8333, 0.1667, 0.0713], ["Ga", 0.0, 0.5, 0.1144], ["Ga", 0.1667, 0.8333, 0.1144], ["Ga", 0.0, 0.0, 0.1144], ["Ga", 0.1667, 0.3333, 0.1144], ["Ga", 0.3333, 0.6667, 0.1144], ["Ga", 0.3333, 0.1667, 0.1144], ["Ga", 0.5, 0.5, 0.1144], ["Ga", 0.6667, 0.8333, 0.1144], ["Ga", 0.5, 0.0, 0.1144], ["Ga", 0.6667, 0.3333, 0.1144], ["Ga", 0.8333, 0.6667, 0.1144], ["Ga", 0.8333, 0.1667, 0.1144], ["N", 0.1667, 0.6667, 0.1285], ["N", 0.3333, 1.0, 0.1285], ["N", 0.1667, 0.1667, 0.1285], ["N", 0.3333, 0.5, 0.1285], ["N", 0.5, 0.8333, 0.1285], ["N", 0.5, 0.3333, 0.1285], ["N", 0.6667, 0.6667, 0.1285], ["N", 0.8333, 1.0, 0.1285], ["N", 0.6667, 0.1667, 0.1285], ["N", 0.8333, 0.5, 0.1285], ["N", 0.0, 0.8333, 0.1285], ["N", 1.0, 0.3333, 0.1285], ["Ga", 0.1667, 0.6667, 0.1716], ["Ga", 0.3333, 1.0, 0.1716], ["Ga", 0.1667, 0.1667, 0.1716], ["Ga", 0.3333, 0.5, 0.1716], ["Ga", 0.5, 0.8333, 0.1716], ["Ga", 0.5, 0.3333, 0.1716], ["Ga", 0.6667, 0.6667, 0.1716], ["Ga", 0.8333, 1.0, 0.1716], ["Ga", 0.6667, 0.1667, 0.1716], ["Ga", 0.8333, 0.5, 0.1716], ["Ga", 0.0, 0.8333, 0.1716], ["Ga", 1.0, 0.3333, 0.1716], ["N", 0.0, 0.5, 0.1857], ["N", 0.1667, 0.8333, 0.1857], ["N", 0.0, 0.0, 0.1857], ["N", 0.1667, 0.3333, 0.1857], ["N", 0.3333, 0.6667, 0.1857], ["N", 0.3333, 0.1667, 0.1857], ["N", 0.5, 0.5, 0.1857], ["N", 0.6667, 0.8333, 0.1857], ["N", 0.5, 0.0, 0.1857], ["N", 0.6667, 0.3333, 0.1857], ["N", 0.8333, 0.6667, 0.1857], ["N", 0.8333, 0.1667, 0.1857], ["Ga", 0.0, 0.5, 0.2288], ["Ga", 0.1667, 0.8333, 0.2288], ["Ga", 0.0, 0.0, 0.2288], ["Ga", 0.1667, 0.3333, 0.2288], ["Ga", 0.3333, 0.6667, 0.2288], ["Ga", 0.3333, 0.1667, 0.2288], ["Ga", 0.5, 0.5, 0.2288], ["Ga", 0.6667, 0.8333, 0.2288], ["Ga", 0.5, 0.0, 0.2288], ["Ga", 0.6667, 0.3333, 0.2288], ["Ga", 0.8333, 0.6667, 0.2288], ["Ga", 0.8333, 0.1667, 0.2288], ["N", 0.1667, 0.6667, 0.2429], ["N", 0.3333, 1.0, 0.2429], ["N", 0.1667, 0.1667, 0.2429], ["N", 0.3333, 0.5, 0.2429], ["N", 0.5, 0.8333, 0.2429], ["N", 0.5, 0.3333, 0.2429], ["N", 0.6667, 0.6667, 0.2429], ["N", 0.8333, 1.0, 0.2429], ["N", 0.6667, 0.1667, 0.2429], ["N", 0.8333, 0.5, 0.2429], ["N", 0.0, 0.8333, 0.2429], ["N", 1.0, 0.3333, 0.2429], ["H", 0.3333, 1.0, 0.2654], ["H", 0.1667, 0.1667, 0.2654], ["H", 0.3333, 0.5, 0.2654], ["H", 0.5, 0.8333, 0.2654], ["H", 0.6667, 0.6667, 0.2654], ["H", 0.6667, 0.1667, 0.2654], ["H", 0.8333, 0.5, 0.2654], ["H", 0.0, 0.8333, 0.2654], ["H", 1.0, 0.3333, 0.2654], ["O", 0.0171, 0.4159, 0.7161], ["Zr", 0.2147, 0.9564, 0.8057], ["O", 0.179, 0.0023, 0.9103], ["O", 0.3579, 0.2769, 0.9067], ["O", 0.5887, 0.2307, 0.774], ["O", 0.2171, 0.4969, 0.91], ["O", 0.9633, 0.2466, 0.8534], ["O", 0.019, 0.4914, 0.6605], ["O", 0.6777, 0.2488, 0.7216], ["O", 0.6212, 0.8638, 0.7048], ["O", 0.1251, 0.2164, 0.7592], ["O", 0.7653, 0.1976, 0.9177], ["O", 0.0134, 0.3547, 0.7987], ["Zr", 0.5394, 0.3604, 0.9292], ["O", 0.562, 0.6668, 0.9043], ["Zr", 0.1602, 0.1675, 0.9326], ["O", 0.6527, 0.0054, 0.8529], ["O", 0.829, 0.2012, 0.6606], ["Zr", 0.5039, 0.3448, 0.804], ["O", 0.1299, 0.8149, 0.659], ["O", 0.6106, 0.9343, 0.9096], ["Zr", 0.0292, 0.3799, 0.9256], ["O", 0.7674, 0.6837, 0.7709], ["O", 0.5153, 0.0278, 0.9619], ["Zr", 0.897, 0.6582, 0.7427], ["Zr", 0.7978, 0.4973, 0.8582], ["Zr", 0.8396, 0.3482, 0.6855], ["O", 0.4131, 0.3716, 0.8504], ["O", 0.5062, 0.9961, 0.6577], ["O", 0.6872, 0.5044, 0.9051], ["O", 0.8458, 0.5334, 0.7067], ["Zr", 0.9996, 0.8741, 0.8771], ["Zr", 0.3544, 0.4521, 0.7532], ["O", 0.3449, 0.68, 0.6597], ["Si", 0.7329, 0.2852, 0.7556], ["O", 0.5075, 0.8222, 0.7618], ["O", 0.2748, 0.4221, 0.7117], ["Zr", 0.3234, 0.7858, 0.7525], ["O", 0.4189, 0.969, 0.7234], ["Zr", 0.4532, 0.1743, 0.7333], ["O", 0.1663, 0.3227, 0.9585], ["Zr", 0.4035, 0.5417, 0.8394], ["O", 0.9047, 0.9828, 0.7436], ["Zr", 0.6529, 0.8415, 0.8708], ["O", 0.1761, 0.9567, 0.8504], ["O", 0.0171, 0.88, 0.7937], ["O", 0.1813, 0.8403, 0.9597], ["Zr", 0.8034, 0.0154, 0.9321], ["O", 0.9902, 0.1784, 0.9162], ["Zr", 0.3352, 0.31, 0.6815], ["O", 0.6133, 0.7034, 0.8373], ["Zr", 0.3176, 0.1659, 0.8661], ["O", 0.9978, 0.024, 0.9584], ["O", 0.2868, 0.7926, 0.9146], ["Zr", 0.8067, 0.7782, 0.8098], ["O", 0.0864, 0.6694, 0.7594], ["O", 0.8142, 0.675, 0.6557], ["O", 0.3746, 0.1537, 0.8223], ["O", 0.038, 0.5127, 0.9591], ["Si", 0.6571, 0.1708, 0.9469], ["O", 0.3274, 0.1706, 0.6556], ["O", 0.9289, 0.7478, 0.9128], ["O", 0.1986, 0.3635, 0.6585], ["Zr", 0.6748, 0.8066, 0.7421], ["Zr", 0.3923, 0.6774, 0.9179], ["O", 0.7739, 0.9232, 0.792], ["Zr", 0.2801, 0.8149, 0.8621], ["O", 0.2005, 0.4861, 0.841], ["O", 0.534, 0.1669, 0.9215], ["O", 0.2512, 0.5606, 0.7655], ["O", 0.5505, 0.504, 0.9579], ["Zr", 0.6226, 0.1191, 0.8812], ["O", 0.8386, 0.452, 0.7623], ["Zr", 0.7357, 0.6893, 0.9305], ["O", 0.3849, 0.6795, 0.9604], ["Zr", 0.4566, 0.863, 0.6889], ["O", 0.2876, 0.6946, 0.7132], ["O", 0.6904, 0.4819, 0.8213], ["O", 0.3238, 0.154, 0.959], ["O", 0.9504, 0.4868, 0.9059], ["Zr", 0.6743, 0.5329, 0.6864], ["Si", 0.9997, 0.1223, 0.847], ["O", 0.8778, 0.9556, 0.8511], ["O", 0.7031, 0.3817, 0.6603], ["O", 0.5297, 0.6031, 0.7403], ["Zr", 0.048, 0.6721, 0.9266], ["O", 0.8685, 0.7144, 0.8506], ["Zr", 0.9808, 0.8284, 0.6786], ["O", 0.4117, 0.7294, 0.8677], ["O", 0.5026, 0.4895, 0.6595], ["O", 0.7753, 0.7146, 0.712], ["O", 0.0534, 0.1369, 0.8142], ["O", 0.713, 0.8342, 0.9591], ["Zr", 0.1152, 0.0372, 0.7432], ["O", 0.8542, 0.6501, 0.9605], ["O", 0.0449, 0.8454, 0.7225], ["O", 0.2642, 0.1442, 0.7139], ["Zr", 0.1901, 0.5149, 0.6854], ["O", 0.8186, 0.8802, 0.9029], ["O", 0.8304, 0.217, 0.761], ["Zr", 0.3327, 0.9853, 0.9315], ["O", 0.7799, 0.1409, 0.9656], ["O", 0.6513, 0.2956, 0.8655], ["Si", 0.0348, 0.3942, 0.8335], ["O", 0.5131, 0.3561, 0.7074], ["O", 0.6723, 0.315, 0.9617], ["Zr", 0.0421, 0.4665, 0.7598], ["O", 0.425, 0.4839, 0.7995], ["O", 0.9497, 0.473, 0.8423], ["O", 0.2761, 0.8225, 0.817], ["O", 0.9922, 0.99, 0.6598], ["O", 0.4157, 0.3053, 0.7629], ["O", 0.4011, 0.0191, 0.8789], ["Zr", 0.9305, 0.1207, 0.7779], ["O", 0.1168, 0.1338, 0.8713], ["O", 0.0928, 0.7339, 0.8798], ["O", 0.2792, 0.0173, 0.7638]]}, "structure_after_r2scan": {"lattice_angstrom": [[9.567, 5.524, 0.0], [-9.567, 5.524, 0.0], [0.0, 0.0, 45.406]], "sites_fractional": [["Ga", 0.0013, 0.5008, 0.6196], ["Ga", 0.1638, 0.8322, 0.619], ["Ga", 0.0011, 0.0026, 0.6191], ["Ga", 0.1661, 0.3344, 0.6182], ["Ga", 0.3331, 0.668, 0.6189], ["Ga", 0.3307, 0.1649, 0.6162], ["Ga", 0.4956, 0.4969, 0.619], ["Ga", 0.6666, 0.8347, 0.6112], ["Ga", 0.4979, 0.0046, 0.6179], ["Ga", 0.667, 0.3382, 0.62], ["Ga", 0.8316, 0.6662, 0.6164], ["Ga", 0.83, 0.1717, 0.6208], ["N", 0.1666, 0.6666, 0.6044], ["N", 0.3292, 0.9971, 0.6034], ["N", 0.1631, 0.1679, 0.6034], ["N", 0.3336, 0.5023, 0.6041], ["N", 0.4991, 0.8352, 0.604], ["N", 0.5011, 0.3348, 0.6039], ["N", 0.6619, 0.6647, 0.6035], ["N", 0.8329, 0.005, 0.6051], ["N", 0.6651, 0.1708, 0.6046], ["N", 0.8356, 0.5012, 0.6042], ["N", 0.9978, 0.8349, 0.6035], ["N", 0.9987, 0.3331, 0.6046], ["Ga", 0.166, 0.6664, 0.5615], ["Ga", 0.3322, 0.9991, 0.5608], ["Ga", 0.1661, 0.1671, 0.5609], ["Ga", 0.3334, 0.5002, 0.5612], ["Ga", 0.4979, 0.8333, 0.5603], ["Ga", 0.501, 0.3336, 0.5611], ["Ga", 0.6657, 0.6646, 0.5601], ["Ga", 0.8357, 0.0033, 0.5609], ["Ga", 0.6668, 0.168, 0.5616], ["Ga", 0.834, 0.4994, 0.5612], ["Ga", 0.0005, 0.834, 0.561], ["Ga", 0.0, 0.3336, 0.5616], ["N", 0.0, 0.5, 0.5466], ["N", 0.1667, 0.8333, 0.5466], ["N", 0.0, 0.0, 0.5466], ["N", 0.1667, 0.3333, 0.5466], ["N", 0.3333, 0.6667, 0.5466], ["N", 0.3333, 0.1667, 0.5466], ["N", 0.5, 0.5, 0.5466], ["N", 0.6667, 0.8333, 0.5466], ["N", 0.5, 0.0, 0.5466], ["N", 0.6667, 0.3333, 0.5466], ["N", 0.8333, 0.6667, 0.5466], ["N", 0.8333, 0.1667, 0.5466], ["Ga", 0.0, 0.5, 0.5035], ["Ga", 0.1667, 0.8333, 0.5035], ["Ga", 0.0, 0.0, 0.5035], ["Ga", 0.1667, 0.3333, 0.5035], ["Ga", 0.3333, 0.6667, 0.5035], ["Ga", 0.3333, 0.1667, 0.5035], ["Ga", 0.5, 0.5, 0.5035], ["Ga", 0.6667, 0.8333, 0.5035], ["Ga", 0.5, 0.0, 0.5035], ["Ga", 0.6667, 0.3333, 0.5035], ["Ga", 0.8333, 0.6667, 0.5035], ["Ga", 0.8333, 0.1667, 0.5035], ["N", 0.1667, 0.6667, 0.4894], ["N", 0.3333, 1.0, 0.4894], ["N", 0.1667, 0.1667, 0.4894], ["N", 0.3333, 0.5, 0.4894], ["N", 0.5, 0.8333, 0.4894], ["N", 0.5, 0.3333, 0.4894], ["N", 0.6667, 0.6667, 0.4894], ["N", 0.8333, 1.0, 0.4894], ["N", 0.6667, 0.1667, 0.4894], ["N", 0.8333, 0.5, 0.4894], ["N", 0.0, 0.8333, 0.4894], ["N", 1.0, 0.3333, 0.4894], ["Ga", 0.1667, 0.6667, 0.4463], ["Ga", 0.3333, 1.0, 0.4463], ["Ga", 0.1667, 0.1667, 0.4463], ["Ga", 0.3333, 0.5, 0.4463], ["Ga", 0.5, 0.8333, 0.4463], ["Ga", 0.5, 0.3333, 0.4463], ["Ga", 0.6667, 0.6667, 0.4463], ["Ga", 0.8333, 1.0, 0.4463], ["Ga", 0.6667, 0.1667, 0.4463], ["Ga", 0.8333, 0.5, 0.4463], ["Ga", 0.0, 0.8333, 0.4463], ["Ga", 1.0, 0.3333, 0.4463], ["N", 0.0, 0.5, 0.4322], ["N", 0.1667, 0.8333, 0.4322], ["N", 0.0, 0.0, 0.4322], ["N", 0.1667, 0.3333, 0.4322], ["N", 0.3333, 0.6667, 0.4322], ["N", 0.3333, 0.1667, 0.4322], ["N", 0.5, 0.5, 0.4322], ["N", 0.6667, 0.8333, 0.4322], ["N", 0.5, 0.0, 0.4322], ["N", 0.6667, 0.3333, 0.4322], ["N", 0.8333, 0.6667, 0.4322], ["N", 0.8333, 0.1667, 0.4322], ["Ga", 0.0, 0.5, 0.3891], ["Ga", 0.1667, 0.8333, 0.3891], ["Ga", 0.0, 0.0, 0.3891], ["Ga", 0.1667, 0.3333, 0.3891], ["Ga", 0.3333, 0.6667, 0.3891], ["Ga", 0.3333, 0.1667, 0.3891], ["Ga", 0.5, 0.5, 0.3891], ["Ga", 0.6667, 0.8333, 0.3891], ["Ga", 0.5, 0.0, 0.3891], ["Ga", 0.6667, 0.3333, 0.3891], ["Ga", 0.8333, 0.6667, 0.3891], ["Ga", 0.8333, 0.1667, 0.3891], ["N", 0.1667, 0.6667, 0.375], ["N", 0.3333, 1.0, 0.375], ["N", 0.1667, 0.1667, 0.375], ["N", 0.3333, 0.5, 0.375], ["N", 0.5, 0.8333, 0.375], ["N", 0.5, 0.3333, 0.375], ["N", 0.6667, 0.6667, 0.375], ["N", 0.8333, 1.0, 0.375], ["N", 0.6667, 0.1667, 0.375], ["N", 0.8333, 0.5, 0.375], ["N", 0.0, 0.8333, 0.375], ["N", 1.0, 0.3333, 0.375], ["H", 0.3333, 1.0, 0.3526], ["H", 0.1667, 0.1667, 0.3526], ["H", 0.3333, 0.5, 0.3526], ["H", 0.5, 0.8333, 0.3526], ["H", 0.6667, 0.6667, 0.3526], ["H", 0.6667, 0.1667, 0.3526], ["H", 0.8333, 0.5, 0.3526], ["H", 0.0, 0.8333, 0.3526], ["H", 1.0, 0.3333, 0.3526], ["Ga", 0.003, 0.5008, 0.9991], ["Ga", 0.1697, 0.8327, 0.998], ["Ga", 0.002, 0.0036, 0.9991], ["Ga", 0.1696, 0.3343, 0.9987], ["Ga", 0.3374, 0.667, 0.9991], ["Ga", 0.3319, 0.1643, 0.9994], ["Ga", 0.5047, 0.5031, 0.9996], ["Ga", 0.6691, 0.8297, 0.0003], ["Ga", 0.5036, 0.0008, 0.0012], ["Ga", 0.6678, 0.3339, 0.0035], ["Ga", 0.8385, 0.6678, 0.9987], ["Ga", 0.8302, 0.1664, 0.0035], ["N", 0.1694, 0.6671, 0.0131], ["N", 0.3335, 0.9983, 0.0134], ["N", 0.1684, 0.1678, 0.0139], ["N", 0.3366, 0.4998, 0.0135], ["N", 0.5041, 0.8337, 0.0139], ["N", 0.4982, 0.3327, 0.014], ["N", 0.6721, 0.6656, 0.0143], ["N", 0.8342, 0.9998, 0.0144], ["N", 0.6656, 0.1673, 0.0168], ["N", 0.8376, 0.502, 0.0139], ["N", 0.0041, 0.836, 0.0125], ["N", 0.0019, 0.3343, 0.0135], ["Ga", 0.1674, 0.6672, 0.0565], ["Ga", 0.3329, 0.9997, 0.0567], ["Ga", 0.1669, 0.167, 0.0567], ["Ga", 0.3338, 0.4998, 0.0566], ["Ga", 0.5006, 0.8332, 0.0569], ["Ga", 0.4987, 0.3331, 0.0571], ["Ga", 0.6675, 0.6663, 0.0571], ["Ga", 0.8336, 0.9993, 0.0573], ["Ga", 0.666, 0.1663, 0.0587], ["Ga", 0.8348, 0.5012, 0.0571], ["Ga", 0.0008, 0.8339, 0.0562], ["Ga", 0.0012, 0.3343, 0.0569], ["N", 0.0, 0.5, 0.0713], ["N", 0.1667, 0.8333, 0.0713], ["N", 0.0, 0.0, 0.0713], ["N", 0.1667, 0.3333, 0.0713], ["N", 0.3333, 0.6667, 0.0713], ["N", 0.3333, 0.1667, 0.0713], ["N", 0.5, 0.5, 0.0713], ["N", 0.6667, 0.8333, 0.0713], ["N", 0.5, 0.0, 0.0713], ["N", 0.6667, 0.3333, 0.0713], ["N", 0.8333, 0.6667, 0.0713], ["N", 0.8333, 0.1667, 0.0713], ["Ga", 0.0, 0.5, 0.1144], ["Ga", 0.1667, 0.8333, 0.1144], ["Ga", 0.0, 0.0, 0.1144], ["Ga", 0.1667, 0.3333, 0.1144], ["Ga", 0.3333, 0.6667, 0.1144], ["Ga", 0.3333, 0.1667, 0.1144], ["Ga", 0.5, 0.5, 0.1144], ["Ga", 0.6667, 0.8333, 0.1144], ["Ga", 0.5, 0.0, 0.1144], ["Ga", 0.6667, 0.3333, 0.1144], ["Ga", 0.8333, 0.6667, 0.1144], ["Ga", 0.8333, 0.1667, 0.1144], ["N", 0.1667, 0.6667, 0.1285], ["N", 0.3333, 1.0, 0.1285], ["N", 0.1667, 0.1667, 0.1285], ["N", 0.3333, 0.5, 0.1285], ["N", 0.5, 0.8333, 0.1285], ["N", 0.5, 0.3333, 0.1285], ["N", 0.6667, 0.6667, 0.1285], ["N", 0.8333, 1.0, 0.1285], ["N", 0.6667, 0.1667, 0.1285], ["N", 0.8333, 0.5, 0.1285], ["N", 0.0, 0.8333, 0.1285], ["N", 1.0, 0.3333, 0.1285], ["Ga", 0.1667, 0.6667, 0.1716], ["Ga", 0.3333, 1.0, 0.1716], ["Ga", 0.1667, 0.1667, 0.1716], ["Ga", 0.3333, 0.5, 0.1716], ["Ga", 0.5, 0.8333, 0.1716], ["Ga", 0.5, 0.3333, 0.1716], ["Ga", 0.6667, 0.6667, 0.1716], ["Ga", 0.8333, 1.0, 0.1716], ["Ga", 0.6667, 0.1667, 0.1716], ["Ga", 0.8333, 0.5, 0.1716], ["Ga", 0.0, 0.8333, 0.1716], ["Ga", 1.0, 0.3333, 0.1716], ["N", 0.0, 0.5, 0.1857], ["N", 0.1667, 0.8333, 0.1857], ["N", 0.0, 0.0, 0.1857], ["N", 0.1667, 0.3333, 0.1857], ["N", 0.3333, 0.6667, 0.1857], ["N", 0.3333, 0.1667, 0.1857], ["N", 0.5, 0.5, 0.1857], ["N", 0.6667, 0.8333, 0.1857], ["N", 0.5, 0.0, 0.1857], ["N", 0.6667, 0.3333, 0.1857], ["N", 0.8333, 0.6667, 0.1857], ["N", 0.8333, 0.1667, 0.1857], ["Ga", 0.0, 0.5, 0.2288], ["Ga", 0.1667, 0.8333, 0.2288], ["Ga", 0.0, 0.0, 0.2288], ["Ga", 0.1667, 0.3333, 0.2288], ["Ga", 0.3333, 0.6667, 0.2288], ["Ga", 0.3333, 0.1667, 0.2288], ["Ga", 0.5, 0.5, 0.2288], ["Ga", 0.6667, 0.8333, 0.2288], ["Ga", 0.5, 0.0, 0.2288], ["Ga", 0.6667, 0.3333, 0.2288], ["Ga", 0.8333, 0.6667, 0.2288], ["Ga", 0.8333, 0.1667, 0.2288], ["N", 0.1667, 0.6667, 0.2429], ["N", 0.3333, 1.0, 0.2429], ["N", 0.1667, 0.1667, 0.2429], ["N", 0.3333, 0.5, 0.2429], ["N", 0.5, 0.8333, 0.2429], ["N", 0.5, 0.3333, 0.2429], ["N", 0.6667, 0.6667, 0.2429], ["N", 0.8333, 1.0, 0.2429], ["N", 0.6667, 0.1667, 0.2429], ["N", 0.8333, 0.5, 0.2429], ["N", 0.0, 0.8333, 0.2429], ["N", 1.0, 0.3333, 0.2429], ["H", 0.3333, 1.0, 0.2654], ["H", 0.1667, 0.1667, 0.2654], ["H", 0.3333, 0.5, 0.2654], ["H", 0.5, 0.8333, 0.2654], ["H", 0.6667, 0.6667, 0.2654], ["H", 0.6667, 0.1667, 0.2654], ["H", 0.8333, 0.5, 0.2654], ["H", 0.0, 0.8333, 0.2654], ["H", 1.0, 0.3333, 0.2654], ["O", 0.0053, 0.4049, 0.7156], ["Zr", 0.2036, 0.9689, 0.8073], ["O", 0.1467, 0.0007, 0.9124], ["O", 0.3476, 0.2782, 0.9067], ["O", 0.5835, 0.2397, 0.7756], ["O", 0.1885, 0.491, 0.9086], ["O", 0.9522, 0.2671, 0.8562], ["O", 0.0094, 0.4847, 0.6606], ["O", 0.6668, 0.2414, 0.7229], ["O", 0.6123, 0.8651, 0.7002], ["O", 0.0955, 0.197, 0.7612], ["O", 0.7643, 0.2473, 0.9174], ["O", 0.9896, 0.347, 0.8001], ["Zr", 0.5109, 0.3419, 0.9344], ["O", 0.5559, 0.6875, 0.9052], ["Zr", 0.1532, 0.1824, 0.9299], ["O", 0.5724, 0.9772, 0.8547], ["O", 0.8188, 0.1977, 0.6602], ["Zr", 0.5108, 0.3632, 0.8039], ["O", 0.1293, 0.8098, 0.6585], ["O", 0.6666, 0.9905, 0.9072], ["Zr", 0.9948, 0.3734, 0.9241], ["O", 0.7608, 0.675, 0.7682], ["O", 0.5174, 0.0286, 0.961], ["Zr", 0.9015, 0.6567, 0.7427], ["Zr", 0.8143, 0.5211, 0.8609], ["Zr", 0.8234, 0.3399, 0.6859], ["O", 0.417, 0.3897, 0.8483], ["O", 0.4868, 0.9909, 0.6575], ["O", 0.6416, 0.4793, 0.9069], ["O", 0.831, 0.5284, 0.7076], ["Zr", 0.9904, 0.8785, 0.8793], ["Zr", 0.3939, 0.5025, 0.751], ["O", 0.3342, 0.6742, 0.6598], ["Si", 0.7244, 0.2795, 0.7568], ["O", 0.4887, 0.7515, 0.7561], ["O", 0.2752, 0.4261, 0.7134], ["Zr", 0.3105, 0.764, 0.7522], ["O", 0.4088, 0.9543, 0.7273], ["Zr", 0.4406, 0.1763, 0.7357], ["O", 0.1652, 0.3287, 0.9583], ["Zr", 0.4047, 0.5565, 0.8377], ["O", 0.8805, 0.9711, 0.7443], ["Zr", 0.6466, 0.8573, 0.8722], ["O", 0.1517, 0.9868, 0.8497], ["O", 0.0167, 0.8906, 0.7873], ["O", 0.1765, 0.8273, 0.9563], ["Zr", 0.8116, 0.0033, 0.9367], ["O", 0.9736, 0.1787, 0.9169], ["Zr", 0.3237, 0.2995, 0.6834], ["O", 0.6212, 0.7134, 0.8409], ["Zr", 0.3081, 0.1855, 0.8641], ["O", 0.9972, 0.0317, 0.9591], ["O", 0.3738, 0.8472, 0.9116], ["Zr", 0.7874, 0.7523, 0.8094], ["O", 0.0858, 0.6584, 0.7587], ["O", 0.8093, 0.6718, 0.6563], ["O", 0.3675, 0.1705, 0.8209], ["O", 0.0071, 0.5069, 0.9577], ["Si", 0.6544, 0.175, 0.9462], ["O", 0.3162, 0.1681, 0.6553], ["O", 0.8762, 0.6836, 0.9002], ["O", 0.1908, 0.3571, 0.6589], ["Zr", 0.6835, 0.806, 0.7339], ["Zr", 0.3675, 0.6619, 0.9179], ["O", 0.7704, 0.9148, 0.798], ["Zr", 0.3171, 0.8432, 0.8632], ["O", 0.1979, 0.4831, 0.837], ["O", 0.5227, 0.1614, 0.921], ["O", 0.2402, 0.5488, 0.7656], ["O", 0.543, 0.5089, 0.9591], ["Zr", 0.6205, 0.1403, 0.882], ["O", 0.8378, 0.4459, 0.7619], ["Zr", 0.7084, 0.6689, 0.9282], ["O", 0.3592, 0.667, 0.9599], ["Zr", 0.4387, 0.8599, 0.6888], ["O", 0.2706, 0.6865, 0.7125], ["O", 0.6957, 0.5116, 0.8223], ["O", 0.3228, 0.1598, 0.958], ["O", 0.9454, 0.4991, 0.9015], ["Zr", 0.6601, 0.5359, 0.6888], ["Si", 0.9934, 0.1433, 0.8525], ["O", 0.8683, 0.9845, 0.8603], ["O", 0.6952, 0.3778, 0.6602], ["O", 0.5562, 0.5903, 0.724], ["Zr", 0.0098, 0.6637, 0.9286], ["O", 0.9001, 0.7406, 0.8453], ["Zr", 0.9813, 0.8269, 0.6787], ["O", 0.3994, 0.7133, 0.8665], ["O", 0.495, 0.485, 0.6598], ["O", 0.797, 0.7362, 0.7091], ["O", 0.0383, 0.1415, 0.8192], ["O", 0.6998, 0.8214, 0.9603], ["Zr", 0.0962, 0.0264, 0.7458], ["O", 0.8597, 0.6675, 0.9575], ["O", 0.0494, 0.844, 0.7225], ["O", 0.252, 0.1395, 0.7157], ["Zr", 0.1787, 0.5051, 0.6855], ["O", 0.8236, 0.8674, 0.9077], ["O", 0.8119, 0.2006, 0.7625], ["Zr", 0.3151, 0.9801, 0.9273], ["O", 0.7851, 0.1527, 0.9633], ["O", 0.6781, 0.3125, 0.8609], ["Si", 0.0298, 0.406, 0.8336], ["O", 0.504, 0.338, 0.7056], ["O", 0.6566, 0.3111, 0.9629], ["Zr", 0.0324, 0.4472, 0.7597], ["O", 0.4559, 0.5226, 0.7974], ["O", 0.9647, 0.5056, 0.841], ["O", 0.2751, 0.8427, 0.82], ["O", 0.9896, 0.9861, 0.6593], ["O", 0.4254, 0.336, 0.7619], ["O", 0.391, 0.0525, 0.8773], ["Zr", 0.9127, 0.1084, 0.7824], ["O", 0.1233, 0.1781, 0.875], ["O", 0.14, 0.7866, 0.8901], ["O", 0.2773, 0.0403, 0.7662]]}, "definitions": "The barrier for holes is the channel's valence edge less the insulator's, and that for electrons is the insulator's conduction edge less the channel's. By our own rule, the glass's valence edge passes over one filled level for every 20 anions, which in oxides usually puts it 0.2 to 0.7 eV under the highest, and with nitrogen can put it further. Its conduction edge passes over up to as many empty levels that are spread over fewer than ten atoms.", "run_times": ["r²SCAN and HSE06 on the channel's crystal (4 atoms): 11 s on 16 vCPUs (Intel Xeon).", "melt, quench and vibrations of the glass with PET-MAD, 6 runs (99 atoms): 1,009 to 1,249 s each on 4 vCPUs (Intel Xeon).", "r²SCAN relaxation of the glass in the DFT code, 6 runs (99 atoms): 98 to 351 s each on 16 vCPUs (AMD EPYC, Intel Xeon).", "levels of the glass in the DFT code, once with HSE06 and twice with dielectric-dependent PBE0, 6 runs (99 atoms): 183 to 368 s each on 16 vCPUs (AMD EPYC).", "melt and quench of the insulator on the channel with PET-MAD, 10 runs (285 atoms): 648 to 1,609 s each on 16 vCPUs (AMD EPYC, Intel Xeon).", "r²SCAN relaxation of the stack in the DFT code, 10 runs (375 atoms): 331 to 1,126 s each on 16 vCPUs (AMD EPYC, Intel Xeon)."]}